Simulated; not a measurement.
{"material": "amorphous Sc₀.₇Hf₀.₃O₁.₆₅ on monolayer WS₂", "family": "amorphous insulators on monolayer channels", "design": {"channel": "WS2", "host": "Sc", "guest": "Hf", "share": 0.3, "nitrogen": 0}, "what": "one cell of amorphous Sc₀.₇Hf₀.₃O₁.₆₅", "formula": "Hf12Sc28O66", "method": "Quenched from the melt with the learned potential PET-MAD, which also gave the vibrations, and relaxed with its cell in r²SCAN (our DFT code). The gap with vibrations is from one snapshot, so its difference from the gap at rest is noisy. A gap is at Γ. It passes over one filled level for every 20 anions, and up to as many empty ones that are spread over fewer than ten atoms. Our DFT code is version 0.2.0, and VASP is version 6.6.1, in our patched build r10. PET-MAD gives forces in two ways, as the gradient of its energy and by a quicker direct prediction, which needn't agree with it. This cell was quenched with the gradient, and the glasses in the method's own check against measurements with the direct forces. The optical permittivity is from r²SCAN in VASP.", "check_against_measurements": {"summary": "This method failed its check, against 20 barriers for holes by photoemission on MoS₂ and WS₂ of one or more layers. A change of insulator was 1.31 eV off (root mean square), where 0.5 was allowed and predicting no change gives 1.28. The values were 1.0 eV off, and the worst, one each of TiO₂ and ZnO, 2.5 eV. Three changes of channel on silica were 0.95 eV off, against 0.57. Six conduction edges by internal photoemission were from 0.4 eV too low to 1.4 eV too high. These figures are from before hydrogen was tethered to the anions in the melt. The channel's gap, which the barrier for electrons subtracts, is unchecked, as are the density, the permittivity and the bonds.", "properties": {}}, "caveats": ["By our own rule, a cell is partly crystallised if its cations' strongest Bragg peak is over half a perfect crystal's. Glassy ones have 0.15 to 0.4 of it, and some lie between.", "The hybrid's gaps of these glasses can miss those of real films by about 2 eV either way. Silica's is 9.9 eV against a measured 8.9 (Afanas'ev and Stesmans, 2000)."], "quench_ps": 13.8, "partly_crystallised": false, "density_g_cm3": 5.56, "optical_permittivity_zz": 4.169, "gap_ev": {"r2scan": 4.394, "hse06": 5.61, "dielectric_dependent_pbe0": 6.276, "dielectric_dependent_pbe0_with_vibrations": 5.822}, "cations": {"Hf": {"anions_around": 5.917, "median_bond_angstrom": 2.068}, "Sc": {"anions_around": 6.036, "median_bond_angstrom": 2.118}}, "largest_force_left_ev_angstrom": 0.057, "structure_from_learned_potential": {"lattice_angstrom": [[11.017, 0.0, 0.0], [0.0, 11.017, 0.0], [0.0, 0.0, 11.017]], "sites_fractional": [["O", 0.3242, 0.9157, 0.0656], ["Sc", 0.5441, 0.1995, 0.7123], ["O", 0.0255, 0.8292, 0.2883], ["O", 0.3909, 0.1517, 0.333], ["Hf", 0.323, 0.5005, 0.0842], ["Hf", 0.0526, 0.4235, 0.15], ["Hf", 0.6565, 0.7383, 0.8361], ["Sc", 0.0164, 0.991, 0.2011], ["Sc", 0.1622, 0.9343, 0.4249], ["Sc", 0.1487, 0.3921, 0.8639], ["O", 0.0547, 0.02, 0.0284], ["O", 0.2323, 0.0569, 0.5507], ["O", 0.8426, 0.4208, 0.7466], ["O", 0.0016, 0.5252, 0.5151], ["O", 0.7142, 0.1481, 0.7128], ["O", 0.8004, 0.9252, 0.576], ["O", 0.7921, 0.6215, 0.2032], ["Sc", 0.9914, 0.1839, 0.0088], ["O", 0.2297, 0.4206, 0.2224], ["O", 0.1493, 0.5206, 0.0143], ["O", 0.9818, 0.3739, 0.9774], ["O", 0.9896, 0.0669, 0.7017], ["O", 0.7186, 0.3901, 0.0498], ["Sc", 0.2213, 0.2396, 0.2873], ["O", 0.044, 0.8521, 0.8397], ["O", 0.5808, 0.6552, 0.2856], ["O", 0.8235, 0.881, 0.1359], ["O", 0.8896, 0.1286, 0.1848], ["O", 0.0929, 0.7753, 0.0663], ["O", 0.4481, 0.4921, 0.7266], ["O", 0.8553, 0.173, 0.8877], ["O", 0.1868, 0.0448, 0.263], ["Sc", 0.1612, 0.1321, 0.714], ["Sc", 0.1171, 0.6713, 0.5801], ["Sc", 0.6412, 0.5032, 0.1965], ["Sc", 0.4125, 0.7607, 0.0058], ["O", 0.5293, 0.2921, 0.5462], ["O", 0.6988, 0.6685, 0.665], ["O", 0.7665, 0.8931, 0.8314], ["Sc", 0.1687, 0.7142, 0.2373], ["O", 0.5529, 0.9472, 0.2043], ["Sc", 0.4085, 0.4508, 0.5566], ["Sc", 0.6403, 0.6761, 0.4686], ["O", 0.402, 0.5926, 0.9353], ["O", 0.0951, 0.2478, 0.1528], ["O", 0.7179, 0.1297, 0.3758], ["O", 0.9064, 0.6223, 0.9679], ["Sc", 0.5133, 0.4565, 0.8894], ["Hf", 0.3751, 0.1645, 0.5117], ["O", 0.3504, 0.2126, 0.7101], ["Sc", 0.577, 0.2649, 0.0952], ["Sc", 0.8933, 0.8608, 0.4257], ["Hf", 0.3578, 0.1828, 0.9096], ["O", 0.9785, 0.0322, 0.388], ["O", 0.2462, 0.5354, 0.5706], ["Sc", 0.3326, 0.6383, 0.7608], ["Sc", 0.6564, 0.7875, 0.1938], ["O", 0.6697, 0.1117, 0.0548], ["Sc", 0.8891, 0.5471, 0.3513], ["O", 0.0407, 0.8521, 0.5552], ["O", 0.6205, 0.3399, 0.2698], ["Sc", 0.7291, 0.0338, 0.2131], ["Sc", 0.1291, 0.3903, 0.536], ["O", 0.7256, 0.8827, 0.3496], ["O", 0.3366, 0.8907, 0.3537], ["O", 0.032, 0.5919, 0.2342], ["Sc", 0.8838, 0.2277, 0.6992], ["Hf", 0.92, 0.205, 0.3605], ["O", 0.8395, 0.6895, 0.4626], ["O", 0.1625, 0.2016, 0.8945], ["Hf", 0.3825, 0.0048, 0.2167], ["O", 0.9537, 0.6856, 0.7038], ["O", 0.4052, 0.162, 0.0847], ["Sc", 0.0744, 0.673, 0.8926], ["Hf", 0.1772, 0.9139, 0.9502], ["Sc", 0.4123, 0.9275, 0.7134], ["Hf", 0.9318, 0.891, 0.7019], ["Hf", 0.8426, 0.5642, 0.6222], ["Sc", 0.6503, 0.9749, 0.4919], ["O", 0.4877, 0.7849, 0.802], ["O", 0.2937, 0.3229, 0.4729], ["O", 0.1941, 0.7243, 0.4185], ["O", 0.0846, 0.2654, 0.4055], ["Hf", 0.7067, 0.0632, 0.8821], ["O", 0.6683, 0.5601, 0.8803], ["O", 0.5, 0.0501, 0.5898], ["Sc", 0.9216, 0.7284, 0.125], ["O", 0.5425, 0.8263, 0.514], ["O", 0.0824, 0.3039, 0.6911], ["O", 0.2765, 0.0109, 0.8219], ["O", 0.3294, 0.6688, 0.1531], ["Hf", 0.8218, 0.4651, 0.9272], ["O", 0.3052, 0.7815, 0.6348], ["O", 0.519, 0.0492, 0.8332], ["O", 0.478, 0.593, 0.4847], ["O", 0.8499, 0.2666, 0.5191], ["Sc", 0.6768, 0.3104, 0.4388], ["O", 0.5993, 0.7595, 0.0175], ["O", 0.1585, 0.5606, 0.7776], ["Sc", 0.3785, 0.7461, 0.468], ["O", 0.3199, 0.3671, 0.9341], ["O", 0.91, 0.3809, 0.2706], ["O", 0.7372, 0.4885, 0.4692], ["O", 0.4956, 0.4403, 0.0928], ["O", 0.5364, 0.2722, 0.8896], ["O", 0.2562, 0.7574, 0.8894]]}, "structure_after_r2scan": {"lattice_angstrom": [[11.013, -0.223, 0.092], [-0.223, 11.08, -0.109], [0.092, -0.109, 10.915]], "sites_fractional": [["O", 0.3237, 0.9131, 0.0689], ["Sc", 0.5466, 0.2007, 0.7104], ["O", 0.0284, 0.829, 0.2895], ["O", 0.3918, 0.1592, 0.3287], ["Hf", 0.324, 0.5046, 0.0867], ["Hf", 0.0534, 0.4211, 0.151], ["Hf", 0.6561, 0.7339, 0.8398], ["Sc", 0.0139, 0.9869, 0.1974], ["Sc", 0.1626, 0.9357, 0.4212], ["Sc", 0.1475, 0.3935, 0.8637], ["O", 0.0587, 0.0196, 0.0243], ["O", 0.227, 0.0647, 0.5447], ["O", 0.8423, 0.4169, 0.7449], ["O", 0.002, 0.5234, 0.5145], ["O", 0.7151, 0.1436, 0.7032], ["O", 0.8026, 0.9233, 0.5801], ["O", 0.7877, 0.6196, 0.2094], ["Sc", 0.9917, 0.1798, 0.0054], ["O", 0.2283, 0.4255, 0.2267], ["O", 0.1523, 0.5217, 0.0169], ["O", 0.9802, 0.3724, 0.978], ["O", 0.9892, 0.0632, 0.7036], ["O", 0.7172, 0.3895, 0.0531], ["Sc", 0.2246, 0.242, 0.2829], ["O", 0.0494, 0.8492, 0.8364], ["O", 0.5734, 0.6515, 0.2917], ["O", 0.8254, 0.8798, 0.1554], ["O", 0.8917, 0.1261, 0.1773], ["O", 0.0897, 0.7761, 0.0658], ["O", 0.4424, 0.4918, 0.7267], ["O", 0.8545, 0.1741, 0.8829], ["O", 0.1885, 0.0429, 0.2604], ["Sc", 0.1606, 0.1305, 0.7118], ["Sc", 0.1174, 0.6733, 0.5781], ["Sc", 0.6353, 0.5011, 0.2025], ["Sc", 0.4132, 0.7646, 0.0046], ["O", 0.5316, 0.2992, 0.5478], ["O", 0.7011, 0.6674, 0.6658], ["O", 0.7684, 0.8904, 0.8339], ["Sc", 0.1669, 0.7147, 0.2321], ["O", 0.5537, 0.9451, 0.2068], ["Sc", 0.4138, 0.4567, 0.553], ["Sc", 0.6449, 0.6981, 0.4803], ["O", 0.4024, 0.5945, 0.9358], ["O", 0.0984, 0.2479, 0.1485], ["O", 0.7184, 0.1242, 0.3715], ["O", 0.9064, 0.6191, 0.9698], ["Sc", 0.5082, 0.4572, 0.888], ["Hf", 0.3754, 0.17, 0.5101], ["O", 0.3532, 0.214, 0.711], ["Sc", 0.5737, 0.2644, 0.0909], ["Sc", 0.8908, 0.8591, 0.4244], ["Hf", 0.3497, 0.1884, 0.9073], ["O", 0.9728, 0.0319, 0.3833], ["O", 0.251, 0.542, 0.566], ["Sc", 0.3326, 0.6381, 0.7583], ["Sc", 0.6515, 0.7837, 0.2027], ["O", 0.6672, 0.111, 0.0486], ["Sc", 0.8868, 0.5431, 0.3529], ["O", 0.0397, 0.8516, 0.5515], ["O", 0.6142, 0.3359, 0.2704], ["Sc", 0.7267, 0.036, 0.2031], ["Sc", 0.1313, 0.3932, 0.5344], ["O", 0.7092, 0.8612, 0.3716], ["O", 0.3418, 0.9001, 0.3624], ["O", 0.027, 0.5917, 0.2308], ["Sc", 0.888, 0.2261, 0.6958], ["Hf", 0.9211, 0.2031, 0.3573], ["O", 0.8431, 0.6865, 0.4656], ["O", 0.158, 0.2058, 0.8914], ["Hf", 0.3845, 0.007, 0.218], ["O", 0.9553, 0.6826, 0.7036], ["O", 0.4029, 0.1603, 0.0807], ["Sc", 0.0744, 0.673, 0.8915], ["Hf", 0.182, 0.9141, 0.9478], ["Sc", 0.4287, 0.9191, 0.701], ["Hf", 0.9339, 0.8862, 0.703], ["Hf", 0.8407, 0.5593, 0.6224], ["Sc", 0.6557, 0.9837, 0.502], ["O", 0.4903, 0.7807, 0.8037], ["O", 0.2964, 0.326, 0.4734], ["O", 0.1958, 0.7253, 0.4143], ["O", 0.0862, 0.2667, 0.4017], ["Hf", 0.7062, 0.0595, 0.8735], ["O", 0.6707, 0.5561, 0.8804], ["O", 0.4995, 0.0607, 0.5815], ["Sc", 0.9192, 0.7236, 0.1296], ["O", 0.5345, 0.8396, 0.5467], ["O", 0.0843, 0.3021, 0.6884], ["O", 0.2764, 0.0163, 0.8224], ["O", 0.3312, 0.6736, 0.1555], ["Hf", 0.8214, 0.4611, 0.9275], ["O", 0.3003, 0.7812, 0.6357], ["O", 0.5259, 0.043, 0.8226], ["O", 0.4831, 0.6084, 0.4982], ["O", 0.8508, 0.2643, 0.5169], ["Sc", 0.6787, 0.307, 0.4359], ["O", 0.6009, 0.7578, 0.0209], ["O", 0.1564, 0.5579, 0.7762], ["Sc", 0.3762, 0.747, 0.4675], ["O", 0.3182, 0.3696, 0.9356], ["O", 0.909, 0.3761, 0.2712], ["O", 0.7399, 0.482, 0.4697], ["O", 0.4933, 0.4402, 0.0931], ["O", 0.5335, 0.2736, 0.8881], ["O", 0.2578, 0.7565, 0.8892]]}, "run_times": ["r²SCAN and HSE06 on the channel in our DFT code, 2 runs (3 to 12 atoms): 22 to 28 s each on 16 vCPUs (AMD EPYC, Intel Xeon).", "melt and quench of the film with PET-MAD, 16 runs (126 atoms): 1,085 to 2,797 s each on 4 vCPUs (AMD EPYC, Intel Xeon).", "relaxation of the sheet on the film with PET-MAD and D3, 16 runs (162 atoms): 327 to 798 s each on 4 vCPUs (AMD EPYC, Intel Xeon).", "r²SCAN+rVV10 relaxation of the stack in our DFT code, 16 runs (162 atoms): 75 to 151 s each on 16 vCPUs (AMD EPYC, Intel Xeon).", "melt, quench and vibrations of the glass with PET-MAD, on its energy's gradient, 6 runs (106 atoms): 1,701 to 3,241 s each on 4 vCPUs (AMD EPYC, Intel Xeon).", "r²SCAN relaxation of the glass in our DFT code, 6 runs (106 atoms): 97 to 909 s each on 16 vCPUs (AMD EPYC, Intel Xeon).", "levels of the glass in our DFT code, once with HSE06 and twice with dielectric-dependent PBE0, 6 runs (106 atoms): 314 to 906 s each on 16 vCPUs (AMD EPYC, Intel Xeon)."]}